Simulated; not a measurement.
{"formula": "MgPd5Sb", "space_group": "P4/mmm", "property": "electric field gradients and quadrupole couplings", "method": {"name": "r²SCAN", "program": "our DFT code", "known_error": "In our tests on 74 crystals, 83 quadrupole couplings of various elements lay typically 10% from the measured ones, and within 25% four times in five, though small ones can be far off."}, "notes": ["The gradients are for atoms at rest. Vzz is the tensor's principal value of largest size. A coupling is the size of eQVzz/h, for the isotope's tabulated quadrupole moment Q (Stone, IAEA, INDC(NDS)-0833, 2021). A site's number counts its element's sites in the structure's order.", "Spin–orbit coupling is left out, which can move the gradients at and beside Sb. In our tests it moved some heavy elements' by next to nothing, and Bi's in Bi₂Se₃ by over half."], "caution": "Some of these results are doubtful; see the notes after them.", "structure": {"cell": {"a": 4.017, "c": 7.308}, "sites": [["Mg", "1a", 0, 0, 0], ["Pd", "1c", 0.5, 0.5, 0], ["Pd", "4i", 0, 0.5, 0.2659], ["Sb", "1d", 0.5, 0.5, 0.5]], "relaxed_in": "r²SCAN", "starting_structure": "a calculated one, made by putting other elements into a structure from the Materials Project or the Crystallography Open Database and relaxing it with the learned potential PET-OMat"}, "values": {"sites": {"Mg": {"Vzz_1e21_V_per_m2": -0.08, "asymmetry": 0.0, "isotope": "25Mg", "quadrupole_coupling_size_MHz": 0.4, "highest_NQR_line_MHz": 0.12}, "Pd1": {"Vzz_1e21_V_per_m2": -5.26, "asymmetry": 0.0, "isotope": "105Pd", "quadrupole_coupling_size_MHz": 83.9, "highest_NQR_line_MHz": 25.2}, "Pd2": {"Vzz_1e21_V_per_m2": 4.35, "asymmetry": 0.31, "isotope": "105Pd", "quadrupole_coupling_size_MHz": 69.5, "highest_NQR_line_MHz": 20.5}, "Sb": {"Vzz_1e21_V_per_m2": -3.76, "asymmetry": 0.0, "Vzz_axis": "along c", "isotope": "121Sb", "quadrupole_coupling_size_MHz": 49.4, "highest_NQR_line_MHz": 14.8}}}, "ground_state": {"method": "r²SCAN", "program": "our DFT code", "energy_above_hull_meV_per_atom": 0, "magnetic_order": "none"}, "notes_on_the_results": {"notes": ["By Löwdin's projections, Sb's p orbital along the axis of Vzz holds 1.13 electrons, and the two across it 1.08 each on average. These counts move charge from anions to cations, so they compare only between sites with like neighbours, and to about 0.03 electron. In our tests an imbalance of under 0.2 electron followed the gradient poorly.", "The gradient at Pd1 and Pd2 is what is left of large parts that cancel. In our repeats of gradients over 0.3 × 10²¹ V/m² that passed our other checks, our DFT code's and VASP's sizes differed by over a quarter at 3 of 36 sites of Pd and 12 of 55 of Pt.", "At Mg, Pd1 and Pd2, a coarser mesh of k-points may change the gradient by up to a quarter, or by 0.04 × 10²¹ V/m² where it is small."]}, "run_times": {"this_property": ["Our DFT code, r²SCAN single point with electric field gradients (7 atoms, 3,200 k-points): 14 s on 16 vCPUs (AMD EPYC).", "Our DFT code, r²SCAN single point with electric field gradients (7 atoms, 1,452 k-points): 19 s on 4 vCPUs (AMD EPYC).", "Our DFT code, r²SCAN single point (7 atoms, 720 k-points): 18 s on 4 vCPUs (AMD EPYC).", "Together these used 6.2 vCPU-minutes."]}}